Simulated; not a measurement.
{"formula": "La3MgIr8", "space_group": "R3m", "property": "relaxed structure and formation energy", "method": {"name": "r²SCAN", "program": "dft", "known_error": "On alloys and other crystals with few anions or none in our tests, it missed measured formation enthalpies by 0.05 eV per atom and volumes by 1.5% on average. Its competing phases and elements may have used any of our builds. Put on one zero, their energies agreed within 0.13 meV per atom in nine of ten, but about one magnetic run in fifty ended in another state."}, "notes": ["A learned potential took the relaxation's first steps, and DFT finished it. No distortion of lower symmetry was looked for, except any that an order of spins or orbitals brings, so the crystal may be unstable against one.", "The values with spin–orbit coupling rest on a further run, with no atom moved. All the others leave it out.", "The hull is built from a list of measured and predicted phases of these elements, in the same method. Most of those were relaxed by a learned potential and then loosely by DFT, which in a few left the potential's cell as it was.", "In our tests the cohesive energies of 22 transition metals missed by 0.4 eV per atom on average, and a compound carries its elements' errors in proportion.", "The states at the Fermi level are averaged over about 0.1 eV.", "A label such as La1 counts that element's sites, in the structure's order.", "The formation energy is relative to double hcp La, hcp Mg and fcc Ir.", "Our list of phases has no other structure of this formula, so none was compared."], "structure": {"cell": {"a": 5.392, "c": 26.425}, "sites": [["La", "3a", 0, 0, 0], ["La", "3a", 0, 0, 0.1268], ["La", "3a", 0, 0, 0.5052], ["Mg", "3a", 0, 0, 0.629], ["Ir", "3a", 0, 0, 0.3144], ["Ir", "3a", 0, 0, 0.8147], ["Ir", "9b", 0.1662, 0.8338, 0.8999], ["Ir", "9b", 0.1679, 0.8321, 0.3961]], "relaxed_in": "r²SCAN", "before_relaxation": {"source": "a calculated one from the Alexandria database", "space_group": "R3m", "cell": {"a": 5.422, "c": 26.573}, "sites": [["La", "3a", 0, 0, 0], ["La", "3a", 0, 0, 0.1268], ["La", "3a", 0, 0, 0.5052], ["Mg", "3a", 0, 0, 0.6288], ["Ir", "3a", 0, 0, 0.3144], ["Ir", "3a", 0, 0, 0.8147], ["Ir", "9b", 0.1662, 0.8338, 0.8997], ["Ir", "9b", 0.1677, 0.8323, 0.3963]]}}, "values": {"formation_energy_eV_per_atom": -0.631, "energy_above_hull_meV_per_atom": 39, "cohesive_energy_eV_per_atom": 6.51, "band_gap_eV": 0.0, "states_at_fermi_level_per_eV_per_atom": 0.87, "unenhanced_sommerfeld_coefficient_mJ_per_K2_per_mol_of_atoms": 2.05, "density_g_per_cm3": 14.81, "volume_Å3_per_atom": 18.48, "magnetic_order": "none", "formation_energy_with_spin_orbit_eV_per_atom": -0.635, "band_gap_with_spin_orbit_eV": 0.0, "states_at_fermi_level_with_spin_orbit_per_eV_per_atom": 0.79, "dimensions_of_bonding": 3, "is_polar": true, "nearest_neighbours_Å": {"Ir–Ir": 2.65, "La–Ir": 3.07, "Mg–Ir": 3.07}, "neighbours": {"La1": "12 Ir (3 at 3.07, 3 at 3.15 and 6 at 3.17 Å), 3 Mg at 3.27 Å and 1 La at 3.35 Å", "La2": "12 Ir (3 at 3.16, 6 at 3.18 and 3 at 3.22 Å) and 4 La (3 at 3.33 and 1 at 3.35 Å)", "La3": "12 Ir (6 at 3.15, 3 at 3.18 and 3 at 3.28 Å), 1 Mg at 3.27 Å and 3 La at 3.33 Å", "Mg": "12 Ir (3 at 3.07, 3 at 3.15 and 6 at 3.16 Å) and 4 La at 3.27 Å", "Ir1": "6 Ir (3 at 2.65 and 3 at 2.67 Å), 3 Mg at 3.15 Å and 3 La at 3.15 Å [icosahedron]", "Ir2": "6 Ir (3 at 2.73 and 3 at 2.74 Å) and 6 La (3 at 3.16 and 3 at 3.18 Å) [icosahedron]", "Ir3": "6 Ir at 2.65 to 2.74 Å, 4 La (1 at 3.07, 2 at 3.15 and 1 at 3.22 Å) and 2 Mg at 3.16 Å [icosahedron]", "Ir4": "6 Ir at 2.67 to 2.73 Å, 1 Mg at 3.07 Å and 5 La (2 at 3.17, 2 at 3.18 and 1 at 3.28 Å) [icosahedron]"}, "lowest_mixture_of_other_formulas": [{"formula": "LaIr2", "space_group": "Fd-3m", "share_of_atoms": 0.75, "formation_energy_eV_per_atom": -0.781, "structure_is_from": "the Materials Project"}, {"formula": "Mg2Ir3", "space_group": "C2/m", "share_of_atoms": 0.139, "formation_energy_eV_per_atom": -0.377, "structure_is_from": "the Materials Project"}, {"formula": "MgIr3", "space_group": "Imm2", "share_of_atoms": 0.111, "formation_energy_eV_per_atom": -0.28, "structure_is_by_analogy": true}], "energy_above_that_mixture_meV_per_atom": 39}, "notes_on_the_results": {"notes": ["The relaxed crystal is itself among the listed phases, one from Alexandria.", "No lower state came from starting with parallel or opposed spins."]}, "run_times": {"relaxation_and_ground_state": ["The learned potential PET-MAD, first guess at the structure, which DFT may not use (12 atoms): 16 s on 4 vCPUs (Intel Xeon).", "r²SCAN single point, 20 runs (12 atoms): from 10 s (196 k-points, light settings) to 41 s (196 k-points, spin-polarised, light settings) on 4 vCPUs, summing to 7.3 min.", "r²SCAN single point, 3 runs (12 atoms, 196 k-points, spin-polarised, light settings): 12 to 24 s each on 16 vCPUs (AMD EPYC), summing to 51 s.", "r²SCAN relaxation (12 atoms, 196 k-points, 5 steps): 15 s on 16 vCPUs (Intel Xeon).", "r²SCAN single point with band energies (12 atoms, 242 k-points, bands at 98 k-points): 12 s on 16 vCPUs (AMD EPYC).", "r²SCAN single point with density of states (12 atoms, 108 k-points, 864-point k-mesh for the density of states): 11 s on 16 vCPUs (Intel Xeon).", "r²SCAN+SOC single point with density of states (12 atoms, 108 k-points, 864-point k-mesh for the density of states): 48 s on 16 vCPUs (Intel Xeon).", "Together these used 67 vCPU-minutes."]}}